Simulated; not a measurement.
{"formula": "MnGaRhO6", "space_group": "P4_2nm", "property": "band gap", "method": {"name": "HSE06, without phonons or spin–orbit coupling", "program": "dft", "known_error": "In our tests on 44 magnetic insulators of 3d metals, HSE06 missed the measured gap, mostly an edge of absorption, by 0.7 eV on average, and was usually too wide."}, "notes": ["Those differ slightly, which adds to the error of any difference between the runs, and can by itself fail a check.", "The least direct gap is taken within one spin.", "An atomic sphere holds only a third to three quarters of a 4d or 5d ion's spin.", "The remaining notes are on the crystal's structure and ground state.", "r²SCAN+U can choose the wrong magnetic order, or give one to a crystal that really has none."], "caution": "Some of these results are doubtful; see the notes after them.", "values": {"band_gap_eV": 0.73, "gap_type": "indirect", "valence_top_at": "Γ", "conduction_bottom_at": "M", "least_direct_gap_eV": 1.09, "least_direct_gap_at": "M", "sizes_of_the_largest_moments_within_atomic_spheres_μB": {"Mn": 2.63, "Rh": 0.88, "O": 0.17}}, "structure": {"cell": {"a": 4.468, "c": 8.934}, "sites": [["Mn", "2a", 0, 0, 0], ["Ga", "2a", 0, 0, 0.3317], ["Rh", "2a", 0, 0, 0.6653], ["O", "4c", 0.1902, 0.1902, 0.8372], ["O", "4c", 0.1938, 0.1938, 0.1624], ["O", "4c", 0.1987, 0.1987, 0.4981]], "relaxed_in": "r²SCAN+U (U = 1.7 eV on Mn)", "starting_structure": "a calculated one from the Alexandria database"}, "ground_state": {"method": "r²SCAN+U", "program": "dft", "energy_above_hull_meV_per_atom": 53, "band_gap_eV": 0.0, "magnetic_order": "ferrimagnetic"}, "notes_on_the_results": {"notes": ["Both edges belong to the majority spin.", "HSE06 can hold up moments and open a false gap in a compound of a 4d or 5d metal that is really a metal, as many ruthenates and molybdates are.", "The structure was relaxed as a metal's, since r²SCAN+U leaves it no gap.", "The remaining notes are on the crystal's structure and ground state.", "The crystal comes out as a metal with its U, which suits insulators: a U favours moments, and an order of charges or orbitals that would open a gap can be missed.", "The ground state leaves out spin–orbit coupling, which is strong on Rh, and can change or remove the moments, and with them the order and any gap."]}, "run_times": {"this_property": ["HSE06 single point with band energies, 2 runs (18 atoms, 72 k-points, spin-polarised): 85 s (bands at 4 k-points) and 1.7 min (bands at 3 k-points) on 16 vCPUs (AMD EPYC).", "PBEsol+U single point, 8 runs (18 atoms, 18 k-points, spin-polarised): 13 to 16 s each on 4 vCPUs (AMD EPYC), summing to 1.9 min.", "PBEsol+U search for the lowest filling of the orbitals (18 atoms, 18 k-points, spin-polarised, light settings): 19 s on 4 vCPUs (AMD EPYC).", "HSE06 single point with band energies (18 atoms, 72 k-points, bands at 4 k-points, spin-polarised): 3.6 min on 16 vCPUs (AMD EPYC).", "Together these used 1.9 vCPU-hours."]}}